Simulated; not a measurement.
{"formula": "Sc4C3", "space_group": "I-43d", "property": "surface energy and band edges", "of": {"face": "(1 0 0)", "termination": "half a plane of C, with 2 Sc at 0.35 Å beneath it as cut"}, "method": {"name": "r²SCAN on a slab, with HSE06 for the band edges that are marked so", "program": "dft", "known_error": "In our tests on ten faces, ionisation energies were on average 0.4 eV off in HSE06 and 0.8 in r²SCAN, and up to 1.1 and 1.7 too low (MgO), and seven faces' affinities 0.3 and 0.4 eV off on average, and up to 0.9 and 1.2; the surface energy is untested."}, "notes": ["The band edges given are the crystal's own.", "The surface stress is rough: in our test on one face of a metal, it went from 0.8 to 1.9 N/m with the mesh and the thickness.", "The cut leaves half of one plane on each side, and a face that ends in a whole plane can have very different values.", "The cut breaks 30.8 Sc–C (2.25 to 2.78 Å) bonds per nm², for the two new faces together.", "The slab is bare and stoichiometric. A learned potential (PET-OMat) chose its cut and starting positions, from which r²SCAN relaxed it, with its middle held. A reconstruction may have been missed.", "The remaining notes are on the crystal's structure and ground state.", "In an intermetallic compound, boride, carbide or silicide of a transition metal, the gap in r²SCAN can be too wide as well as too narrow."], "caution": "Some of these results are doubtful; see the notes after them.", "values": {"surface_energy_J_per_m2": 1.9, "ionisation_energy_eV": 2.96, "electron_affinity_eV": 2.37, "ionisation_energy_hse06_eV": 3.19, "electron_affinity_hse06_eV": 2.18, "work_function_eV": 2.52, "gap_at_face_eV": 0.0, "tensile_surface_stress_averaged_over_directions_N_per_m": 1.3, "outer_atoms_move_out_from_slab_middle_A": {"C": -1.48}}, "structure": {"cell": {"a": 7.203}, "sites": [["Sc", "16c", 0.0491, 0.0491, 0.0491], ["C", "12a", 0.375, 0, 0.25]], "relaxed_in": "r²SCAN", "starting_structure": "a calculated one from the Materials Project", "slab": {"atoms": 70, "thickness_A": 18.0, "surface_cell": {"a": 7.2, "b": 7.2, "gamma": 90.0}}}, "ground_state": {"method": "r²SCAN", "program": "dft", "energy_above_hull_meV_per_atom": 0, "magnetic_order": "none"}, "notes_on_the_results": {"notes": ["Relaxing forms new C–C bonds of 1.48 Å.", "It moves C atoms by up to 2.2 Å, so the values are of a face that has rearranged, and may no longer end as it was cut.", "The face has states of its own at the Fermi level. Moments or a larger reconstruction could open a gap and lower the energy.", "HSE06 was run on a mesh that is coarse for a slab with no gap, so its band edges are less sure."]}, "run_times": {"this_property": ["The learned potential PET-OMat, first guess at the structure, which DFT may not use (14 atoms): 6 s on 4 vCPUs (AMD EPYC).", "The learned potential PET-OMat, screening and relaxations of candidate slabs, 4 runs (at most 128 atoms): from 45 s (1 face) to 6.7 min (9 faces) on 16 vCPUs, summing to 12 min.", "r²SCAN relaxation in a fixed cell, 6 runs (cell with vacuum): from 4.0 min (42 atoms, 25 k-points, 4 steps) to 16 min (70 atoms, 25 k-points, 7 steps) on 16 vCPUs, summing to 59 min.", "r²SCAN single point, 14 runs: from 43 s (42 atoms, 9 k-points, cell with vacuum) to 47 min (112 atoms, 40 k-points, cell with vacuum) on 16 vCPUs, summing to 1.7 h.", "r²SCAN single point, 6 runs (14 atoms): from 11 s (175 k-points) to 96 s (1,160 k-points) on 4 vCPUs (AMD EPYC), summing to 4.0 min.", "r²SCAN single point with band energies (70 atoms, 64 k-points, bands at 16 k-points, cell with vacuum): 15 min on 16 vCPUs (AMD EPYC).", "r²SCAN single point with band energies (14 atoms, 5×5×5 k-mesh, bands at 1 k-point): 4 s on 4 vCPUs (AMD EPYC).", "HSE06 single point with band energies (14 atoms, 5×5×5 k-mesh, bands at 2 k-points): 57 s on 16 vCPUs (AMD EPYC).", "HSE06 single point, 2 runs (cell with vacuum): 21 min (42 atoms, 9 k-points) and 26 min (56 atoms, 6 k-points) on 16 vCPUs (Intel Xeon).", "Together these used 63 vCPU-hours.", "These runs were for 5 cuts of its faces together."]}}